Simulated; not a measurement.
{"title": "SiH₂(g) → SiH₂*, at the two atoms of one dimer (bare Ge and bare Ge) on otherwise H-covered Ge(001)-2×1", "sort": "addition to dangling bonds", "process": "epitaxy on Ge from the vapour, or its doping, pretreatment or contamination", "equation": "SiH₂(g) → SiH₂*", "surface": "H-covered Ge(001)-2×1: rows of dimers, eight to a cell. Each dangling bond bears H, except at the reacting site. The site is the two atoms of one dimer (Ge and Ge), which are bare. What it costs to uncover a site isn't counted. In the equation, * marks a group on the surface.", "molecules": ["silylene"], "series": [{"series": "addition to dangling bonds, as the crystal changes (reaction: SiH₂(g) → SiH₂*; face: (001)-2×1; cover of the other sites: H; site: the two atoms of one dimer)", "what_changes": "the crystal", "here": "Ge, at the two atoms of one dimer (bare Ge and bare Ge)"}, {"series": "addition to dangling bonds, as the cover of the other sites changes (reaction: SiH₂(g) → SiH₂*; crystal: Ge; face: (001)-2×1; at the two atoms of one dimer (bare Ge and bare Ge))", "what_changes": "the cover of the other sites", "here": "H"}, {"series": "addition to dangling bonds, as the reaction changes (crystal: Ge; face: (001)-2×1; cover of the other sites: H; at the two atoms of one dimer (bare Ge and bare Ge))", "what_changes": "the reaction", "here": "SiH₂(g) → SiH₂*"}, {"series": "addition to dangling bonds, as the face changes (reaction: SiH₂(g) → SiH₂*; crystal: Ge; cover of the other sites: H)", "what_changes": "the face", "here": "(001)-2×1, at the two atoms of one dimer (bare Ge and bare Ge)"}], "method": {"slab": "The slab has 7 atomic layers, and was built at the bulk's r²SCAN+rVV10 lattice constants. Its lowest two layers are held, as is the underside's ending of H. The top's reconstruction and cover were chosen, and weren't tested against others. For this record DFT relaxed all but the 64 held atoms of the slab's 158 (Ge₁₁₂H₄₆), in a periodic cell of 16.00 by 16.00 Å at 90° (2.56 nm²) that is 27.5 Å high.", "dft": "Plane-wave PAW DFT in our DFT code, with a cutoff of 510 eV (around which the plane waves fade out), the single k-point (0.25, 0.25), Gaussian smearing of 0.02 eV and a dipole correction. Each gas is one molecule in a box, at the same cutoff. Structures were converged on r²SCAN+rVV10's own forces, to 0.03 eV/Å unless a doubt says otherwise, by our optimiser, in which a learned potential only chooses the next point. Each energy is then a single point with a search for lower electronic states, magnetic ones included. The values in HSE06-D3(BJ), rev-vdW-DF2 and RPBE are such single points on r²SCAN+rVV10's structures, and not those methods' own minima or saddles. RPBE has no dispersion term, so can put a state that dispersion binds, as it does a large adsorbed molecule, far too high.", "search": "Paths were searched with the potential PET-MAD (PET-MAD-S 1.6, learned from r²SCAN without spin), with D3(BJ) added. From 1 choice of reacting atoms it relaxed 96 poses with the bonds half made, tried to climb from 2 of them to saddles, and drove the bonds from 10 other starts, and found 11 paths, repeats included. One of the lowest paths was then tried in DFT. A lower path, or another reaction altogether, may exist. Any barrier between the gas and the path's start wasn't searched for in DFT.", "clusters": "A value “on a cluster” is the slab's in HSE06-D3(BJ), plus the named method's less HSE06-D3(BJ)'s on H14Ge9Si, which is cut from each structure around the reacting atoms, with H on its 12 cut bonds. A gas is its own cluster. Those runs are our DFT code's, all-electron and scalar-relativistic, with the functionals in x2c-TZVPPall with added diffuse functions, and with no counterpoise correction. Whatever the cluster leaves out, such as most of a molecule's binding by dispersion, stays the hybrid's. As a test of the cut, the change from r²SCAN+rVV10 to HSE06-D3(BJ) in the reaction energy differs by 0.02 eV between cluster and slab, or 1% of that value.", "zero_point_terms": "They are harmonic, from the vibrations of 9 atoms at and around the reacting bonds, with all the others held. Each is for r²SCAN+rVV10's own states, and needn't suit a method whose value is between others."}, "known_errors": ["This sort of step missed our check against measurements. Against the measured activation energy of acetylene's sticking on Si(001), with zero-point terms added and the lowest of our mechanisms, r²SCAN+rVV10 was 0.50 eV too low (311% of its size). On the same structures the error was 0.48 eV (302%) in HSE06-D3(BJ), 0.41 eV (255%) in rev-vdW-DF2, 0.01 eV (6%) in RPBE. An apparent activation energy of sticking is only a rough measure of the saddle's energy from the gas.", "In 94 random steps of this kind, a second search with two to four times the tries found a path more than 0.1 eV lower, or one with no barrier, in 6, where barriers averaged 1.0 eV. Six slower ones hadn't ended, and neither search can find a mechanism that wasn't among its routes.", "On our structures, mostly of non-metals, VASP's single points repeated 133 of r²SCAN+rVV10's barriers to 0.008 eV on average (1% of their mean size), and 159 reaction energies to 0.012 eV (1%). A finer k-mesh moved such values by under 0.01 eV on average (under 1%), and by 0.17 eV at most.", "Energies are electronic ones, extrapolated to no smearing, with no zero-point, thermal or entropy terms and no spin–orbit coupling. They hold for this slab and coverage, and the slab's size wasn't varied for this case."], "doubts": ["Some of these results are doubtful; see the notes after them."], "reacting_bonds": {"site_and_mechanism": "the Si atom bridges the two sites", "bonds_to_form": ["Si159–Ge11", "Si159–Ge12"]}, "outcome": "No barrier was found along this path. DFT followed it downhill to the reacted state. It starts 0.31 eV below the reactants apart, with the gas's nearest atom 3.5 Å from one of the surface's.", "values": [{"quantity": "barrier from the path's start to its end", "definition": "No saddle was found, in r²SCAN+rVV10. The other methods didn't test that.", "eV": {"r²SCAN+rVV10": 0.0}}, {"quantity": "reaction energy", "definition": "The energy of the path's end less that of the reactants apart. It's negative where the step releases energy. The product is the minimum in which this path ends, and may not be the lowest.", "eV": {"r²SCAN+rVV10": -3.32, "HSE06-D3(BJ)": -3.28, "rev-vdW-DF2": -2.76, "RPBE": -2.44, "ωB97M-V on a cluster": -2.98}, "agreement": "The slab's 3 methods with dispersion agree on the sign, and span 0.56 eV, or 17% of r²SCAN+rVV10's value. RPBE, without dispersion, has the same sign as r²SCAN+rVV10.", "zero_point_term_to_add_eV": {"r²SCAN+rVV10": 0.15}}], "states": {"about": "All of these are r²SCAN+rVV10's, unless a key names another method. An atom's number is its place in the cell, and a bonded neighbour is any atom within about 1.3 times the sum of the covalent radii, which at a saddle can be a mere contact. Energies count from the surface before the step, with any arriving gas far away. Stiff vibrations are the harmonic ones above 1300 cm⁻¹, of the atoms around the reacting bonds alone. Bader's charges are left out where their basins were doubtful, and on a slab with covalent bonds between like atoms, where their signs can mislead. Löwdin's are on another scale, and are too positive by the electrons that their orbitals miss, as their mean shows. A slab's gap and edges are those of the whole thin slab at its k-points, surface states and underside included, so they aren't the material's own. Those points omit Γ, so they can overstate even the slab's gap, and serve only to compare states. Where a molecule has no bound empty level, its LUMO is a state of its box. The dipole is the whole cell's, and is positive where its positive end is on top.", "in_order": [{"state": "the surface before the step", "is": "a minimum", "bonded_neighbours_Å": {"Ge11": "Ge23 2.43, Ge27 2.44, Ge12 2.50", "Ge12": "Ge11 2.50, Ge28 2.52, Ge24 2.52"}, "loewdin_charges_e": {"Ge11": 0.21, "Ge12": -0.1, "mean of all atoms": 0.03}, "gap_eV": {"r²SCAN+rVV10": 1.12, "HSE06-D3(BJ)": 1.5}, "band_edges_from_the_vacuum_eV": {"r²SCAN+rVV10": {"highest_filled": -5.08, "lowest_empty": -3.97}, "HSE06-D3(BJ)": {"highest_filled": -5.24, "lowest_empty": -3.74}}, "dipole_e_Å": 0.15}, {"state": "the arriving gas", "is": "a molecule of SiH₂", "stiff_vibrations_per_cm": [2040, 2044], "bonded_neighbours_Å": {"Si159": "H161 1.52, H160 1.52"}, "loewdin_charges_e": {"Si159": 0.29, "mean of all atoms": 0.05}, "homo_lumo_gap_eV": {"r²SCAN+rVV10": 2.58, "HSE06-D3(BJ)": 3.01}}, {"state": "the path's start", "is": "no minimum, but the point from which DFT's free relaxation began, as the potential's search placed it", "energy_eV": -0.31, "lengths_Å": {"Si159–Ge11": 4.31, "Si159–Ge12": 3.86}}, {"state": "the path's end", "is": "a minimum", "energy_eV": -3.32, "lengths_Å": {"Si159–Ge11": 2.36, "Si159–Ge12": 2.36}, "stiff_vibrations_per_cm": [2183, 2213], "bonded_neighbours_Å": {"Ge11": "Si159 2.36, Ge27 2.43, Ge23 2.43, Ge12 2.61", "Ge12": "Si159 2.36, Ge24 2.43, Ge28 2.43, Ge11 2.61", "Si159": "H161 1.49, H160 1.49, Ge11 2.36, Ge12 2.36"}, "loewdin_charges_e": {"Ge11": -0.08, "Ge12": -0.08, "Si159": 0.39, "mean of all atoms": 0.03}, "gap_eV": {"r²SCAN+rVV10": 1.64, "HSE06-D3(BJ)": 2.01}, "dipole_e_Å": 0.25}]}, "structures": {"about": "Positions in Å of the reacting groups and the atoms that hold them, with the vacuum along +z. The slab is periodic in its plane, so two bonded atoms may be printed a cell apart. The minima and saddles are r²SCAN+rVV10's.", "the path's start": "Ge11 9.03 8.01 15.00; Ge12 11.39 8.02 15.81; Ge23 8.07 5.96 14.09; Ge24 11.87 6.11 14.20; Ge27 8.07 10.05 14.08; Ge28 11.87 9.91 14.18; Si159 9.66 8.07 19.26; H160 10.65 8.82 20.14; H161 8.89 9.36 18.98", "the path's end": "Ge11 8.70 8.00 15.27; Ge12 11.30 8.00 15.28; Ge23 8.12 5.97 14.07; Ge24 11.88 5.97 14.07; Ge27 8.12 10.03 14.07; Ge28 11.88 10.03 14.07; Si159 10.00 8.03 17.24; H160 10.00 6.84 18.12; H161 10.00 9.30 18.02"}, "notes_on_the_results": {"doubts": ["The single point of the arriving gas has a force of 0.24 eV/Å, where the run that made its structure had 0.01."]}, "run_times": ["relaxations with the learned potential PET-MAD and D3(BJ) (158 atoms): 27 s on 8 vCPUs (Intel Xeon).", "search for the step's paths with the learned potential PET-MAD and D3(BJ) (161 atoms): 1,050 s on 16 vCPUs (Intel Xeon).", "r²SCAN+rVV10 relaxation in our DFT code, with the learned potential PET-MAD choosing the steps, 3 runs (158 to 161 atoms): 108 to 467 s each on 16 vCPUs (AMD EPYC).", "r²SCAN+rVV10 single point in our DFT code, with a search for lower electronic states, 5 runs (158 to 161 atoms): 316 to 1,291 s each on 16 vCPUs (AMD EPYC, Intel Xeon).", "r²SCAN+rVV10 relaxation of a molecule in our DFT code, with the learned potential PET-MAD choosing the steps (3 atoms): 16 s on 8 vCPUs (AMD EPYC).", "r²SCAN+rVV10 single point of a molecule in our DFT code, with a search for lower electronic states (3 atoms): 55 s on 8 vCPUs (AMD EPYC).", "r²SCAN+rVV10 search for saddles and their ends in our DFT code, with the learned potential PET-MAD choosing the steps (161 atoms): 638 s on 16 vCPUs (AMD EPYC).", "rev-vdW-DF2 single point of a molecule in our DFT code, with a search for lower electronic states (3 atoms): 14 s on 8 vCPUs (AMD EPYC).", "RPBE single point of a molecule in our DFT code, with a search for lower electronic states (3 atoms): 8 s on 8 vCPUs (AMD EPYC).", "HSE06-D3(BJ) single point of a molecule in our DFT code, with a search for lower electronic states (3 atoms): 20 s on 8 vCPUs (AMD EPYC).", "rev-vdW-DF2 single point in our DFT code, with a search for lower electronic states, 2 runs (158 to 161 atoms): 143 to 279 s each on 16 vCPUs (AMD EPYC, Intel Xeon).", "RPBE single point in our DFT code, with a search for lower electronic states, 2 runs (158 to 161 atoms): 138 to 184 s each on 16 vCPUs (AMD EPYC).", "HSE06-D3(BJ) single point in our DFT code, with a search for lower electronic states (158 atoms): 40 s on one H200.", "HSE06-D3(BJ) single point in our DFT code, with a search for lower electronic states (161 atoms): 42 s on one H100.", "r²SCAN+rVV10 force constants by finite differences in our DFT code, 2 runs (158 to 161 atoms): 803 to 3,506 s each on 16 vCPUs (AMD EPYC, Intel Xeon).", "r²SCAN+rVV10 force constants by finite differences in our DFT code (3 atoms): 43 s on 8 vCPUs (AMD EPYC).", "single points of a molecule or a capped cluster in HSE06-D3(BJ), ωB97M-V, r²SCAN+rVV10, in a triple-zeta basis, in our DFT code, 2 runs (3 to 21 atoms): 4 to 26 s each on 8 vCPUs (AMD EPYC).", "single points of a molecule or a capped cluster in HSE06-D3(BJ), ωB97M-V, r²SCAN+rVV10, in a triple-zeta basis, in our DFT code (24 atoms): 37 s on 16 vCPUs (AMD EPYC)."]}